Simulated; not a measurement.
{"formula": "Zr4MnPd3", "space_group": "P4/mmm", "property": "electric field gradients and quadrupole couplings", "method": {"name": "r²SCAN", "program": "dft", "known_error": "In our tests on 74 crystals, none a known magnet or with a U, 83 quadrupole couplings lay typically 10% from the measured ones, but small ones can be far off, and in four salts with nearly degenerate d orbitals Fe's Mössbauer splittings were mostly 1.6 to 3 times too large."}, "notes": ["The gradients are those of the magnetic state, whose order, uneven filling of the orbitals or slight distortion can give a site a gradient or an asymmetry that the structure's symmetry forbids.", "The remaining notes are on the crystal's structure and ground state.", "r²SCAN can give a metal moments that are too large, or that the real one lacks, and can choose the wrong order."], "caution": "Some of these results are doubtful; see the notes after them.", "structure": {"cell": {"a": 3.232, "c": 14.21}, "sites": [["Zr", "2g", 0, 0, 0.1244], ["Zr", "2g", 0, 0, 0.375], ["Mn", "1c", 0.5, 0.5, 0], ["Pd", "1d", 0.5, 0.5, 0.5], ["Pd", "2h", 0.5, 0.5, 0.2486]], "relaxed_in": "r²SCAN", "starting_structure": "a guess, made by putting other elements into a known structure and scaling its cell"}, "values": {"sites": null}, "ground_state": {"method": "r²SCAN", "program": "dft", "energy_above_hull_meV_per_atom": 85, "magnetic_order": "antiferromagnetic"}, "notes_on_the_results": {"notes": ["The gradients are for atoms at rest. Vzz is the tensor's principal value of largest size, in 10²¹ V/m², and η its asymmetry. C_Q is the size of eQVzz/h, for ⁵⁵Mn, which has spin 5/2 and Q = +330 mb (Stone, IAEA, INDC(NDS)-0833, 2021). A site's number counts its element's sites in the structure's order. None is given as a value, since a gradient at Mn didn't settle.", "The gradient at Mn didn't settle, since its Vzz of about +0.82 changes by 0.22 on a coarser mesh of k-points.", "Vzz at other sites: Zr1 −0.80, Zr2 −0.24, Pd1 +2.04, Pd2 −1.99. Vzz at Zr2 and Pd1 is unsure, since it changes much with the k-points.", "At another element's site that isn't called unsure, a coarser mesh of k-points may change the gradient by up to a quarter, or by 0.04 × 10²¹ V/m² where it is small."]}, "run_times": {"this_property": ["r²SCAN single point with electric field gradients, 2 runs (16 atoms, spin-polarised): 42 s (288 k-points) and 1.7 min (784 k-points) on 16 vCPUs (AMD EPYC)."]}}